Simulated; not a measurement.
{"formula": "Mg2RhIn", "space_group": "I-4m2", "property": "plasma frequency and Fermi velocity", "method": {"name": "r²SCAN", "program": "The DFT code and BoltzTraP2 26.3.1", "known_error": "In our tests on 28 metals, its plasma frequencies missed the measured ones by 13% in the median and were mostly too high, most of all in the magnets Fe and FeSn, at 1.7 and 2.6 times the measured."}, "notes": ["BoltzTraP2 interpolated the bands from 278 irreducible k-points. The sums over the Fermi surface are at 300 K, without spin–orbit coupling. The plasma frequency is Drude's, unscreened. All electrons are taken to have one mean free path λ, which isn't calculated. Correlations that make electrons heavier are left out."], "structure": {"cell": {"a": 4.077, "c": 8.437}, "sites": [["Mg", "2a", 0, 0, 0], ["Mg", "2c", 0, 0.5, 0.25], ["Rh", "2b", 0, 0, 0.5], ["In", "2d", 0, 0.5, 0.75]], "relaxed_in": "r²SCAN", "starting_structure": "a calculated one from the Alexandria database"}, "values": {"plasma_frequency_eV": 5.04, "rms_fermi_velocity_1e5_m_per_s": 7.2, "resistivity_times_mean_free_path_1e-16_ohm_m2": 14.2, "lowest_plasma_frequency_eV": 4.13, "highest_plasma_frequency_eV": 5.44, "resistivity_times_mean_free_path_along_best_axis_1e-16_ohm_m2": 12.8, "resistivity_times_mean_free_path_along_worst_axis_1e-16_ohm_m2": 18.1}, "ground_state": {"method": "r²SCAN", "program": "dft", "energy_above_hull_meV_per_atom": 46, "magnetic_order": "none"}, "notes_on_the_results": {"notes": ["The plasma frequency is 5.44 eV in the ab plane and 4.13 along c, with a root mean square of 5.04. On their own k-mesh, these sums have 0.33 states per eV and atom at the Fermi level.", "The resistivity times λ is 12.8 × 10⁻¹⁶ Ω m² in the ab plane and 18.1 along c, with a harmonic mean of 14.2.", "The remaining notes are on the crystal's structure and ground state.", "Another structure of this formula, one from Alexandria in space group P6_3/mmc, lies 20 meV per atom below the crystal."]}, "run_times": {"this_property": ["r²SCAN single point with band energies, 3 runs (4 atoms, 600 k-points): from 17 s (bands at 105 k-points) to 33 s (bands at 320 k-points) on 4 vCPUs (Intel Xeon), summing to 77 s.", "BoltzTraP2, band interpolation and Boltzmann transport, 2 runs (4 atoms, 3 bands): 7 s (105 irreducible k-points) and 7 s (278 irreducible k-points) on 4 vCPUs (AMD EPYC).", "Together these used 6.1 vCPU-minutes."]}}